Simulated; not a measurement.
{"formula": "C8H10N14O4", "space_group": "P-1", "property": "refractive index and optical absorption", "method": {"name": "r²SCAN+rVV10 by independent particles, moved to HSE06's gap, without excitons, local fields, phonons or spin–orbit coupling", "program": "dft", "known_error": "In our tests on three crystals of molecules or rare-gas atoms the refractive index was 6 to 9% too high, partly because their relaxed cells are denser than the measured ones."}, "notes": ["Local fields, which are strong in a molecule or a molecular ion, would lower the index most along its bonds, and can halve the birefringence, though they hardly changed a carbonate's.", "The onsets rest on HSE06's gap, which is too narrow in such crystals, and leave out excitons, which lower a real edge and so take back much of that error, or reverse it. In our two tests, that gap lay 0.3 and 0.4 eV above the measured edge of absorption.", "Coordinates of k are in the reciprocal axes of the conventional cell.", "The remaining notes are on the crystal's structure and ground state.", "In a crystal of molecules, the gap in r²SCAN+rVV10 was typically 35 to 45% narrower than by G₀W₀ in our tests."], "values": {"refractive_index_at_long_wavelengths": 1.82, "electronic_permittivity": 3.33, "refractive_index_at_589_nm": 1.9, "refractive_index_at_589_nm_by_polarisation": {"at 18° from b": 1.55, "at 50° from a": 1.99, "at 47° from c": 2.12}, "birefringence_at_long_wavelengths": 0.459, "birefringence_at_589_nm": 0.571, "abbe_number": 11, "onset_of_direct_absorption_at_1_per_μm_eV": 3.24, "onset_above_band_gap_eV": 0.35, "onset_of_direct_absorption_at_10_per_μm_eV": 3.34, "direct_absorption_at_589_nm_per_μm": 0, "efficiency_of_an_ideal_solar_cell_0.5_μm_thick_by_direct_absorption_percent": 2.3}, "structure": {"cell": {"a": 5.385, "b": 6.508, "c": 10.47, "alpha": 83.05, "beta": 77.88, "gamma": 72.41}, "sites": [["C", "2i", 0.0295, 0.2342, 0.0168], ["C", "2i", 0.0418, 0.9385, 0.5548], ["C", "2i", 0.3099, 0.8347, 0.5096], ["C", "2i", 0.3973, 0.2902, 0.9108], ["H", "2i", 0.0337, 0.5186, 0.2328], ["H", "2i", 0.1716, 0.7787, 0.9615], ["H", "2i", 0.1763, 0.1008, 0.2463], ["H", "2i", 0.1973, 0.2678, 0.7068], ["H", "2i", 0.456, 0.6725, 0.1684], ["O", "2i", 0.2776, 0.3877, 0.4747], ["O", "2i", 0.4092, 0.6563, 0.6983], ["N", "2i", 0.0442, 0.3188, 0.7824], ["N", "2i", 0.1541, 0.284, 0.8961], ["N", "2i", 0.1676, 0.0291, 0.345], ["N", "2i", 0.1879, 0.212, 0.1005], ["N", "2i", 0.3819, 0.8917, 0.3833], ["N", "2i", 0.4223, 0.2454, 0.0334], ["N", "2i", 0.4934, 0.6917, 0.5813]], "relaxed_in": "r²SCAN+rVV10", "starting_structure": "a measured one from the Crystallography Open Database"}, "ground_state": {"method": "r²SCAN+rVV10", "program": "dft", "energy_above_hull_meV_per_atom": 472, "magnetic_order": "none"}, "notes_on_the_results": {"notes": ["Every transition is moved up by 0.92 eV, which makes the least direct gap 3.24 eV, as in HSE06. The band gap in HSE06 is 2.89 eV, and without phonons nothing is absorbed between the two.", "The transition across r²SCAN+rVV10's least direct gap, at the zone-boundary point k = (0.5, 0, 0), is weak: its Kane energy 2|p|²/m is 0.27 eV, as a mean over polarisations. The first transition at that point whose mean Kane energy is 1 eV or more lies 2.50 eV higher.", "Some polarisation reaches 1 per μm at 3.24 eV, and at 3.46 eV all of them do, a spread of 0.22 eV. The first polarisation lies at 46° from a and the last at 31° from b, 88° apart.", "Up to 10 eV, the mean ε₂, smoothed by 0.1 eV, has 5 peaks, of which the lowest in energy and the most prominent are 3.1 at 3.7 eV, 2.6 at 5.8 eV, 3.4 at 6.5 eV and 2.7 at 7.3 eV.", "Sunlight (AM1.5G) offers 2.5 mA/cm² above the band gap of 2.89 eV, of which a film 500 nm thick on a mirror, with no reflection at its front, absorbs 1.0 by direct transitions. With only the radiative loss of a perfect absorber with that gap, a film's efficiency would be 2.3%. With so indirect a gap a real film also absorbs with a phonon's help, as silicon does, and could be far more efficient."]}, "run_times": {"this_property": ["HSE06 single point with band energies (36 atoms, 32 k-points, bands at 4 k-points): 23 s on 16 vCPUs (AMD EPYC).", "r²SCAN+rVV10 single point with independent-particle optics (36 atoms, 60 k-points, 30-point k-mesh for the optics, 153 bands, k·p interpolation between the k-points): 23 s on 16 vCPUs (AMD EPYC).", "r²SCAN+rVV10 single point with independent-particle optics (36 atoms, 60 k-points, 1 k-point for the optics, 47 empty bands): 26 s on 16 vCPUs (AMD EPYC).", "Together these used 19 vCPU-minutes."]}}